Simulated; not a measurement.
{"formula": "Cu6GaO8", "space_group": "Fm-3m", "property": "surface energy and work function", "of": {"face": "(1 0 0)", "termination": "half a plane of Cu2Ga, with 2 O at 1.20 Å beneath it as cut"}, "method": {"name": "r²SCAN on a slab", "program": "dft", "known_error": "In our r²SCAN tests on four faces of Fe and Ni, work functions were 0.25 to 1.0 eV too low, and Fe's mean surface energy matched measurement; other magnets' are untested."}, "notes": ["The slab was started in the crystal's magnetic order, and no other was tried at the face.", "The surface stress is rough: in our test on one face of a metal, it went from 0.8 to 1.9 N/m with the mesh and the thickness.", "The moments are sizes, for each element's outermost atoms, however deep those lie. Each is within a sphere whose radius is about 0.4 of its atom's shortest bond, so a change in that bond at the face changes the value by that alone.", "The cut leaves half of one plane on each side, and a face that ends in a whole plane can have very different values.", "The cut breaks 9.8 Cu–O (1.88 to 1.91 Å) and 9.8 Ga–O (2.07 to 2.24 Å) bonds per nm², for the two new faces together.", "The slab is bare and stoichiometric. A learned potential (PET-OMat) chose its cut and starting positions, from which r²SCAN relaxed it. A reconstruction may have been missed, and no other thickness was tried.", "The remaining notes are on the crystal's structure and ground state.", "Without a U, r²SCAN can turn an insulating oxide or halide with moments into a metal.", "r²SCAN can give a metal moments that are too large, or that the real one lacks, and can choose the wrong order."], "caution": "Some of these results are doubtful; see the notes after them.", "values": {"surface_energy_J_per_m2": 1.4, "work_function_eV": 6.1, "tensile_surface_stress_averaged_over_directions_N_per_m": -0.3, "outer_atoms_move_out_from_slab_middle_A": {"Cu": -0.66, "Ga": -0.43}, "moment_within_spheres_of_topmost_atoms_μB": {"Cu": 0.12}, "their_moment_within_spheres_in_the_crystal_μB": {"Cu": 0.53}}, "structure": {"cell": {"a": 9.011}, "sites": [["Cu", "24d", 0, 0.25, 0.25], ["Ga", "4a", 0, 0, 0], ["O", "32f", 0.1386, 0.1386, 0.1386]], "relaxed_in": "r²SCAN", "starting_structure": "a calculated one, made by putting other elements into a structure from the Materials Project or the Crystallography Open Database and relaxing it with the learned potential PET-OMat", "slab": {"atoms": 90, "thickness_A": 13.5, "surface_cell": {"a": 8.99, "b": 9.05, "gamma": 90.0}}}, "ground_state": {"method": "r²SCAN", "program": "dft", "energy_above_hull_meV_per_atom": 68, "magnetic_order": "ferrimagnetic", "kind_of_order_is_decided_in_this_method": false}, "notes_on_the_results": {"notes": ["Relaxing moves O atoms by up to 1.8 Å, so the values are of a face that has rearranged, and may no longer end as it was cut.", "The slab has a gap of 0.10 eV, at whose middle the Fermi level is taken.", "The remaining notes are on the crystal's structure and ground state.", "The magnetic order is undecided, since most of the net moment is that of Cu spins, alone or in chains or layers, on which the other spins' couplings largely cancel, and no order was obtained that differs only in that these alternate.", "In its magnetic order, a distortion strains the crystal by up to 2.1% and shifts atoms by up to 0.08 Å, which is averaged out in the structure that is given."]}, "run_times": {"this_property": ["The learned potential PET-OMat, first guess at the structure, which DFT may not use (15 atoms): 11 s on 4 vCPUs (Intel Xeon).", "The learned potential PET-OMat, screening and relaxations of candidate slabs, 4 runs: from 76 s (at most 96 atoms, 1 face) to 5.5 min (at most 96 atoms, 8 faces) on 16 vCPUs (AMD EPYC), summing to 12 min.", "r²SCAN relaxation in a fixed cell (30 atoms, 36 k-points, spin-polarised, cell with vacuum, 5 steps): 6 s on one H100 GPU.", "r²SCAN relaxation in a fixed cell, 2 runs (spin-polarised, cell with vacuum): 6.5 min (60 atoms, 30 k-points, 6 steps) and 13 min (90 atoms, 20 k-points, 9 steps) on 16 vCPUs (AMD EPYC).", "r²SCAN single point, 6 runs (spin-polarised): from 39 s (15 atoms, 1,053 k-points) to 12 min (90 atoms, 42 k-points, cell with vacuum) on 16 vCPUs, summing to 31 min.", "r²SCAN single point with band energies (90 atoms, 42 k-points, bands at 17 k-points, spin-polarised, cell with vacuum): 14 min on 16 vCPUs (AMD EPYC).", "Together these used 20 vCPU-hours and 6 s of an H100.", "These runs were for 3 cuts of its faces together."]}}